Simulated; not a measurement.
{"formula": "BaNiSb2", "space_group": "Fmm2", "property": "plasma frequency and Fermi velocity", "method": {"name": "r²SCAN+rVV10", "program": "The DFT code and BoltzTraP2 26.3.1", "known_error": "In our tests on 28 metals, its plasma frequencies missed the measured ones by 13% in the median and were mostly too high, most of all in the magnets Fe and FeSn, at 1.7 and 2.6 times the measured."}, "notes": ["BoltzTraP2 interpolated the bands from 3124 irreducible k-points. The sums over the Fermi surface are at 300 K, without spin–orbit coupling. The plasma frequency is Drude's, unscreened. All electrons are taken to have one mean free path λ, which isn't calculated. Correlations that make electrons heavier are left out."], "caution": "The crystal's structure or ground state is in some doubt; see the notes after the results.", "values": {"plasma_frequency_eV": 3.23, "rms_fermi_velocity_1e5_m_per_s": 4.46, "resistivity_times_mean_free_path_1e-16_ohm_m2": 23.0, "lowest_plasma_frequency_eV": 1.01, "highest_plasma_frequency_eV": 4.08, "resistivity_times_mean_free_path_along_best_axis_1e-16_ohm_m2": 15.5, "resistivity_times_mean_free_path_along_worst_axis_1e-16_ohm_m2": 130}, "structure": {"cell": {"a": 6.353, "b": 22.624, "c": 6.262}, "sites": [["Ba", "8c", 0, 0.1229, 0], ["Ni", "8b", 0.25, 0.25, 0.2495], ["Sb", "8c", 0, 0.1985, 0.4993], ["Sb", "8d", 0.2263, 0, 0.268]], "relaxed_in": "r²SCAN+rVV10", "starting_structure": "a calculated one from the Alexandria database"}, "ground_state": {"method": "r²SCAN+rVV10", "program": "dft", "energy_above_hull_meV_per_atom": 70, "magnetic_order": "none"}, "notes_on_the_results": {"notes": ["The plasma frequency is 4.08 eV along c, 3.70 along a and 1.01 along b, with a root mean square of 3.23. On their own k-mesh, these sums have 0.56 states per eV and atom at the Fermi level.", "The resistivity times λ is 15.5 × 10⁻¹⁶ Ω m² along c, 17.0 along a and 130 along b, with a harmonic mean of 23.0.", "The remaining notes are on the crystal's structure and ground state.", "Another structure of this formula, one built by analogy with a form of BaPdSb₂, in space group Cmcm, lies 62 meV per atom below the crystal."]}, "run_times": {"this_property": ["r²SCAN+rVV10 single point with band energies, 10 runs (8 atoms, 200 k-points): from 16 s (bands at 75 k-points) to 1.9 min (bands at 1,562 k-points) on 16 vCPUs (Intel Xeon), summing to 9.1 min.", "BoltzTraP2, band interpolation and Boltzmann transport, 5 runs (8 atoms, 5 bands): from 2 s (75 irreducible k-points) to 46 s (3,124 irreducible k-points) on 4 vCPUs (AMD EPYC), summing to 63 s.", "Together these used 2.5 vCPU-hours."]}}